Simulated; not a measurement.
{"series": "Water molecules in amorphous In–Ga–Zn oxides in which Zn is 1/6 of the cations", "what_changes": "how much of the rest is Ga, in place of In, and the rate of cooling where the members' names differ in it", "about": "These values are gathered from the members' own records, and the series may have further members that aren't given here. A pair of members is compared in the methods that have both. The methods disagree on it if two put it in opposite orders, each by more than any stated margin, and it's otherwise too close to tell if one is within that margin. Signs are counted likewise. A percentage is null where the mean size is within the margin. Agreement between methods doesn't show that they're right.", "quantities": [{"quantity": "the mean over sites of the formation energy at charge 0, as two hydroxyls, in eV", "methods_and_checks": ["Plane-wave PAW DFT in our DFT code, in periodic amorphous cells of about 72 metal atoms that a learned potential quenched and r²SCAN relaxed. r²SCAN found the structures, and the hybrids are single points there. DD-PBE0 has 1/ε∞ of exact exchange, and HISS is a double range-separated hybrid. Each site is an O that was chosen beside its cell's widest void. \"HSE06, relaxed\" is no single point, but has each structure converged again in HSE06. At each charge DFT relaxed starting structures about the site. Where a first round of those gave a form of the wanted sort, with an even number of electrons, a learned potential proposed more. The lowest form of that sort was taken, which needn't be the lowest in the cell. Where hops were searched, it then settled, step by step, into any lower minimum that it reaches with its charge kept, either over less than 0.2 eV or, if that minimum is no hop away, by a way no higher than its lowest hop. The film wasn't annealed about it. Only the neutral molecule was searched, whole or split into two hydroxyls. For those, each H in turn was also tried on every O within 6 Å of the chosen one, so they needn't be neighbours. The first starts lay within about 3.5 Å of the chosen O, and were followed wherever they relaxed to. No dispersion correction was added, which would lower a molecule's energy in the film. Its turning and rattling are treated as harmonic vibrations, which is crude in a wide void. A formation energy counts from the free molecule at rest. A site that has no such form, as one that traps nothing, has no value. Two sites that lead to one form count once. The methods share their sites, so they can agree on a difference that is only the sites' scatter. At 30 sites of ten such defects in three compositions, r²SCAN's search was repeated with up to twice the starts and other random shakes. Of their 55 forms, 51 kept their energy within 0.05 eV. The other four differed by 0.3 to 0.5 eV (20 to 35% of r²SCAN's mean gap), two each way, so a search can miss a lower form. In cells four times as large, relaxed again in r²SCAN at the lower cutoff and with no new search, 55 formation energies moved by 0.13 eV, and 39 levels by 0.12 (root mean squares; both about 9% of that gap). Those of charged added O, of two holes and of two trapped electrons moved by up to 0.5. At the same structures, 16 r²SCAN levels differed in VASP by 0.04 eV, and 47 formation energies by 0.08 (root mean squares; 3 and 6% of that gap). No energy or level of this defect in an amorphous film was compared with a measurement, so those and their trends with composition are unchecked. In crystals, the enthalpies of making Zn(OH)₂, GaOOH and In(OH)₃ from their metals' oxides and water vapour were compared with measured ones, at 298 K and with r²SCAN's harmonic modes. HSE06's were 20% off (0.14 eV for each H₂O; a root mean square), within our bar of 0.2 eV, DD-PBE0's 19%, HISS's 18% and r²SCAN's 6%. HSE06's changes between metals were off by 97% of the measured changes (0.2 eV), which misses our bar of 50%, mostly as it binds GaOOH's water too weakly. The other hybrids' were about as far off, and r²SCAN's by 25%."], "members": [{"member": "In:Ga:Zn = 5:0:1, cooled at 30 K/ps", "note": "Over 7 of 7 sites, with a standard error of about 0.11.", "r²SCAN": -1.43, "HSE06": -1.17, "DD-PBE0": -1.18, "HISS": -1.42, "HSE06, relaxed": -1.17}, {"member": "In:Ga:Zn = 4:1:1, cooled at 10 K/ps", "note": "Over 6 of 7 sites, with a standard error of about 0.18.", "r²SCAN": -1.4, "HSE06": -1.16, "DD-PBE0": -1.19, "HISS": -1.45, "HSE06, relaxed": -1.14}, {"member": "In:Ga:Zn = 3:2:1, cooled at 10 K/ps", "note": "Over 7 of 8 sites, with a standard error of about 0.16.", "r²SCAN": -1.16, "HSE06": -0.83, "DD-PBE0": -0.87, "HISS": -0.98, "HSE06, relaxed": -0.83}, {"member": "In:Ga:Zn = 2:3:1, cooled at 10 K/ps", "note": "Over 8 of 8 sites, with a standard error of about 0.15.", "r²SCAN": -1.11, "HSE06": -0.79, "DD-PBE0": -0.83, "HISS": -0.93, "HSE06, relaxed": -0.79}, {"member": "In:Ga:Zn = 1:4:1, cooled at 10 K/ps", "note": "Over 8 of 8 sites, with a standard error of about 0.13.", "r²SCAN": -0.78, "HSE06": -0.47, "DD-PBE0": -0.51, "HISS": -0.58, "HSE06, relaxed": -0.47}, {"member": "In:Ga:Zn = 0:5:1, cooled at 10 K/ps", "note": "Over 8 of 8 sites, with a standard error of about 0.14.", "r²SCAN": -0.63, "HSE06": -0.29, "DD-PBE0": -0.34, "HISS": -0.39, "HSE06, relaxed": -0.29}], "agreement": {"margin": 0.26, "all methods": {"on_each_member's_sign": {"agree": 6, "disagree": 0}, "on_each_pair's_order": {"agree": 11, "disagree": 0, "too_close_to_tell": 4}}, "HSE06 against r²SCAN": {"on_each_member's_sign": {"agree": 6, "disagree": 0}, "on_each_pair's_order": {"agree": 11, "disagree": 0, "too_close_to_tell": 4}, "mean_difference": 0.3, "mean_absolute_difference_as_percent_of_the_mean_size": 27.6, "mean_absolute_difference_in_changes_between_members_as_percent_of_their_mean_size": 12.2}, "DD-PBE0 against r²SCAN": {"on_each_member's_sign": {"agree": 6, "disagree": 0}, "on_each_pair's_order": {"agree": 11, "disagree": 0, "too_close_to_tell": 4}, "mean_difference": 0.265, "mean_absolute_difference_as_percent_of_the_mean_size": 24.4, "mean_absolute_difference_in_changes_between_members_as_percent_of_their_mean_size": 9.0}, "HISS against r²SCAN": {"on_each_member's_sign": {"agree": 6, "disagree": 0}, "on_each_pair's_order": {"agree": 11, "disagree": 0, "too_close_to_tell": 4}, "mean_difference": 0.127, "mean_absolute_difference_as_percent_of_the_mean_size": 13.2, "mean_absolute_difference_in_changes_between_members_as_percent_of_their_mean_size": 34.2}, "HSE06, relaxed against r²SCAN": {"on_each_member's_sign": {"agree": 6, "disagree": 0}, "on_each_pair's_order": {"agree": 11, "disagree": 0, "too_close_to_tell": 4}, "mean_difference": 0.303, "mean_absolute_difference_as_percent_of_the_mean_size": 28.0, "mean_absolute_difference_in_changes_between_members_as_percent_of_their_mean_size": 10.5}}}, {"quantity": "the mean over sites of the formation energy at charge 0, as a whole molecule, in eV", "methods_and_checks": ["Plane-wave PAW DFT in our DFT code, in periodic amorphous cells of about 72 metal atoms that a learned potential quenched and r²SCAN relaxed. r²SCAN found the structures, and the hybrids are single points there. DD-PBE0 has 1/ε∞ of exact exchange, and HISS is a double range-separated hybrid. Each site is an O that was chosen beside its cell's widest void. \"HSE06, relaxed\" is no single point, but has each structure converged again in HSE06. At each charge DFT relaxed starting structures about the site. Where a first round of those gave a form of the wanted sort, with an even number of electrons, a learned potential proposed more. The lowest form of that sort was taken, which needn't be the lowest in the cell. Where hops were searched, it then settled, step by step, into any lower minimum that it reaches with its charge kept, either over less than 0.2 eV or, if that minimum is no hop away, by a way no higher than its lowest hop. The film wasn't annealed about it. Only the neutral molecule was searched, whole or split into two hydroxyls. For those, each H in turn was also tried on every O within 6 Å of the chosen one, so they needn't be neighbours. The first starts lay within about 3.5 Å of the chosen O, and were followed wherever they relaxed to. No dispersion correction was added, which would lower a molecule's energy in the film. Its turning and rattling are treated as harmonic vibrations, which is crude in a wide void. A formation energy counts from the free molecule at rest. A site that has no such form, as one that traps nothing, has no value. Two sites that lead to one form count once. The methods share their sites, so they can agree on a difference that is only the sites' scatter. At 30 sites of ten such defects in three compositions, r²SCAN's search was repeated with up to twice the starts and other random shakes. Of their 55 forms, 51 kept their energy within 0.05 eV. The other four differed by 0.3 to 0.5 eV (20 to 35% of r²SCAN's mean gap), two each way, so a search can miss a lower form. In cells four times as large, relaxed again in r²SCAN at the lower cutoff and with no new search, 55 formation energies moved by 0.13 eV, and 39 levels by 0.12 (root mean squares; both about 9% of that gap). Those of charged added O, of two holes and of two trapped electrons moved by up to 0.5. At the same structures, 16 r²SCAN levels differed in VASP by 0.04 eV, and 47 formation energies by 0.08 (root mean squares; 3 and 6% of that gap). No energy or level of this defect in an amorphous film was compared with a measurement, so those and their trends with composition are unchecked. In crystals, the enthalpies of making Zn(OH)₂, GaOOH and In(OH)₃ from their metals' oxides and water vapour were compared with measured ones, at 298 K and with r²SCAN's harmonic modes. HSE06's were 20% off (0.14 eV for each H₂O; a root mean square), within our bar of 0.2 eV, DD-PBE0's 19%, HISS's 18% and r²SCAN's 6%. HSE06's changes between metals were off by 97% of the measured changes (0.2 eV), which misses our bar of 50%, mostly as it binds GaOOH's water too weakly. The other hybrids' were about as far off, and r²SCAN's by 25%."], "members": [{"member": "In:Ga:Zn = 5:0:1, cooled at 30 K/ps", "note": "Over 7 of 7 sites, with a standard error of about 0.16.", "r²SCAN": -0.78, "HSE06": -0.47, "DD-PBE0": -0.48, "HISS": -0.58, "HSE06, relaxed": -0.48}, {"member": "In:Ga:Zn = 4:1:1, cooled at 10 K/ps", "note": "Over 6 of 7 sites, with a standard error of about 0.12.", "r²SCAN": -0.8, "HSE06": -0.48, "DD-PBE0": -0.5, "HISS": -0.6, "HSE06, relaxed": -0.48}, {"member": "In:Ga:Zn = 3:2:1, cooled at 10 K/ps", "note": "Over 8 of 8 sites, with a standard error of about 0.09.", "r²SCAN": -0.57, "HSE06": -0.26, "DD-PBE0": -0.29, "HISS": -0.36, "HSE06, relaxed": -0.26}, {"member": "In:Ga:Zn = 2:3:1, cooled at 10 K/ps", "note": "Over 8 of 8 sites, with a standard error of about 0.07.", "r²SCAN": -0.54, "HSE06": -0.21, "DD-PBE0": -0.23, "HISS": -0.28}, {"member": "In:Ga:Zn = 1:4:1, cooled at 10 K/ps", "note": "Over 8 of 8 sites, with a standard error of about 0.08.", "r²SCAN": -0.5, "HSE06": -0.17, "DD-PBE0": -0.2, "HISS": -0.24, "HSE06, relaxed": -0.17}, {"member": "In:Ga:Zn = 0:5:1, cooled at 10 K/ps", "note": "Over 8 of 8 sites, with a standard error of about 0.15.", "r²SCAN": -0.59, "HSE06": -0.28, "DD-PBE0": -0.33, "HISS": -0.4, "HSE06, relaxed": -0.28}], "agreement": {"margin": 0.23, "all methods": {"on_each_member's_sign": {"agree": 4, "disagree": 0, "too_close_to_tell": 2}, "on_each_pair's_order": {"agree": 4, "disagree": 0, "too_close_to_tell": 11}}, "HSE06 against r²SCAN": {"on_each_member's_sign": {"agree": 4, "disagree": 0, "too_close_to_tell": 2}, "on_each_pair's_order": {"agree": 4, "disagree": 0, "too_close_to_tell": 11}, "mean_difference": 0.318, "mean_absolute_difference_as_percent_of_the_mean_size": 50.5, "mean_absolute_difference_in_changes_between_members_as_percent_of_their_mean_size": null}, "DD-PBE0 against r²SCAN": {"on_each_member's_sign": {"agree": 4, "disagree": 0, "too_close_to_tell": 2}, "on_each_pair's_order": {"agree": 4, "disagree": 0, "too_close_to_tell": 11}, "mean_difference": 0.292, "mean_absolute_difference_as_percent_of_the_mean_size": 46.3, "mean_absolute_difference_in_changes_between_members_as_percent_of_their_mean_size": null}, "HISS against r²SCAN": {"on_each_member's_sign": {"agree": 6, "disagree": 0}, "on_each_pair's_order": {"agree": 4, "disagree": 0, "too_close_to_tell": 11}, "mean_difference": 0.22, "mean_absolute_difference_as_percent_of_the_mean_size": 34.9, "mean_absolute_difference_in_changes_between_members_as_percent_of_their_mean_size": null}, "HSE06, relaxed against r²SCAN": {"on_each_member's_sign": {"agree": 4, "disagree": 0, "too_close_to_tell": 1}, "on_each_pair's_order": {"agree": 2, "disagree": 0, "too_close_to_tell": 8}, "mean_difference": 0.314, "mean_absolute_difference_as_percent_of_the_mean_size": 48.5, "mean_absolute_difference_in_changes_between_members_as_percent_of_their_mean_size": null}}}, {"quantity": "the mean over sites of the energy of the lowest two hydroxyls over the lowest whole molecule's, in eV", "methods_and_checks": ["Plane-wave PAW DFT in our DFT code, in periodic amorphous cells of about 72 metal atoms that a learned potential quenched and r²SCAN relaxed. r²SCAN found the structures, and the hybrids are single points there. DD-PBE0 has 1/ε∞ of exact exchange, and HISS is a double range-separated hybrid. Each site is an O that was chosen beside its cell's widest void. \"HSE06, relaxed\" is no single point, but has each structure converged again in HSE06. At each charge DFT relaxed starting structures about the site. Where a first round of those gave a form of the wanted sort, with an even number of electrons, a learned potential proposed more. The lowest form of that sort was taken, which needn't be the lowest in the cell. Where hops were searched, it then settled, step by step, into any lower minimum that it reaches with its charge kept, either over less than 0.2 eV or, if that minimum is no hop away, by a way no higher than its lowest hop. The film wasn't annealed about it. Only the neutral molecule was searched, whole or split into two hydroxyls. For those, each H in turn was also tried on every O within 6 Å of the chosen one, so they needn't be neighbours. The first starts lay within about 3.5 Å of the chosen O, and were followed wherever they relaxed to. No dispersion correction was added, which would lower a molecule's energy in the film. Its turning and rattling are treated as harmonic vibrations, which is crude in a wide void. A formation energy counts from the free molecule at rest. A site that has no such form, as one that traps nothing, has no value. Two sites that lead to one form count once. The methods share their sites, so they can agree on a difference that is only the sites' scatter. At 30 sites of ten such defects in three compositions, r²SCAN's search was repeated with up to twice the starts and other random shakes. Of their 55 forms, 51 kept their energy within 0.05 eV. The other four differed by 0.3 to 0.5 eV (20 to 35% of r²SCAN's mean gap), two each way, so a search can miss a lower form. In cells four times as large, relaxed again in r²SCAN at the lower cutoff and with no new search, 55 formation energies moved by 0.13 eV, and 39 levels by 0.12 (root mean squares; both about 9% of that gap). Those of charged added O, of two holes and of two trapped electrons moved by up to 0.5. At the same structures, 16 r²SCAN levels differed in VASP by 0.04 eV, and 47 formation energies by 0.08 (root mean squares; 3 and 6% of that gap). No energy or level of this defect in an amorphous film was compared with a measurement, so those and their trends with composition are unchecked. In crystals, the enthalpies of making Zn(OH)₂, GaOOH and In(OH)₃ from their metals' oxides and water vapour were compared with measured ones, at 298 K and with r²SCAN's harmonic modes. HSE06's were 20% off (0.14 eV for each H₂O; a root mean square), within our bar of 0.2 eV, DD-PBE0's 19%, HISS's 18% and r²SCAN's 6%. HSE06's changes between metals were off by 97% of the measured changes (0.2 eV), which misses our bar of 50%, mostly as it binds GaOOH's water too weakly. The other hybrids' were about as far off, and r²SCAN's by 25%."], "members": [{"member": "In:Ga:Zn = 5:0:1, cooled at 30 K/ps", "note": "Over 7 of 7 sites, with a standard error of about 0.14.", "r²SCAN": -0.65, "HSE06": -0.7, "DD-PBE0": -0.7, "HISS": -0.84, "HSE06, relaxed": -0.69}, {"member": "In:Ga:Zn = 4:1:1, cooled at 10 K/ps", "note": "Over 7 of 7 sites, with a standard error of about 0.14.", "r²SCAN": -0.67, "HSE06": -0.71, "DD-PBE0": -0.72, "HISS": -0.82}, {"member": "In:Ga:Zn = 3:2:1, cooled at 10 K/ps", "note": "Over 7 of 8 sites, with a standard error of about 0.15.", "r²SCAN": -0.55, "HSE06": -0.52, "DD-PBE0": -0.52, "HISS": -0.55, "HSE06, relaxed": -0.51}, {"member": "In:Ga:Zn = 2:3:1, cooled at 10 K/ps", "note": "Over 8 of 8 sites, with a standard error of about 0.12.", "r²SCAN": -0.57, "HSE06": -0.59, "DD-PBE0": -0.6, "HISS": -0.65}, {"member": "In:Ga:Zn = 1:4:1, cooled at 10 K/ps", "note": "Over 8 of 8 sites, with a standard error of about 0.13.", "r²SCAN": -0.27, "HSE06": -0.3, "DD-PBE0": -0.31, "HISS": -0.33, "HSE06, relaxed": -0.3}, {"member": "In:Ga:Zn = 0:5:1, cooled at 10 K/ps", "note": "Over 8 of 8 sites, with a standard error of about 0.10.", "r²SCAN": -0.04, "HSE06": -0.01, "DD-PBE0": -0.01, "HISS": 0.01, "HSE06, relaxed": -0.01}], "agreement": {"margin": 0.21, "all methods": {"on_each_member's_sign": {"agree": 5, "disagree": 0, "too_close_to_tell": 1}, "on_each_pair's_order": {"agree": 8, "disagree": 0, "too_close_to_tell": 7}}, "HSE06 against r²SCAN": {"on_each_member's_sign": {"agree": 5, "disagree": 0, "too_close_to_tell": 1}, "on_each_pair's_order": {"agree": 9, "disagree": 0, "too_close_to_tell": 6}, "mean_difference": -0.0133, "mean_absolute_difference_as_percent_of_the_mean_size": 7.3, "mean_absolute_difference_in_changes_between_members_as_percent_of_their_mean_size": 14.4}, "DD-PBE0 against r²SCAN": {"on_each_member's_sign": {"agree": 5, "disagree": 0, "too_close_to_tell": 1}, "on_each_pair's_order": {"agree": 8, "disagree": 0, "too_close_to_tell": 7}, "mean_difference": -0.0183, "mean_absolute_difference_as_percent_of_the_mean_size": 8.4, "mean_absolute_difference_in_changes_between_members_as_percent_of_their_mean_size": 15.1}, "HISS against r²SCAN": {"on_each_member's_sign": {"agree": 5, "disagree": 0, "too_close_to_tell": 1}, "on_each_pair's_order": {"agree": 9, "disagree": 0, "too_close_to_tell": 6}, "mean_difference": -0.0717, "mean_absolute_difference_as_percent_of_the_mean_size": 19.3, "mean_absolute_difference_in_changes_between_members_as_percent_of_their_mean_size": 38.7}, "HSE06, relaxed against r²SCAN": {"on_each_member's_sign": {"agree": 3, "disagree": 0, "too_close_to_tell": 1}, "on_each_pair's_order": {"agree": 4, "disagree": 0, "too_close_to_tell": 2}, "mean_difference": 0.0, "mean_absolute_difference_as_percent_of_the_mean_size": 9.3, "mean_absolute_difference_in_changes_between_members_as_percent_of_their_mean_size": 14.2}}}]}